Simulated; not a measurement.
{"formula": "K2ScIO6", "space_group": "R-3m", "property": "Bader charges", "method": {"name": "r²SCAN, with Bader's analysis of the density", "program": "our DFT code", "known_error": "In our tests on over 100 crystals, our DFT code's and VASP's mean charges of an element differed by 0.01 e in the median, and by about 0.3 e at most, in perchlorates, where our DFT code's match a calculation with all the electrons."}, "notes": ["Sites are numbered by element in the order of the structure's list, and are given only where an element's atoms differ by 0.05 e or more.", "A Bader charge is not an oxidation state: in a salt it's usually smaller, and in an alloy it also counts how the atoms share the space.", "Our own script averages the atoms' charges, and gives any maximum of the density on a bond between two like atoms of a non-metal or metalloid to those atoms.", "The values leave out spin–orbit coupling.", "The remaining notes are on the crystal's structure and ground state.", "The gap in r²SCAN is typically 20 to 30% too narrow, by our tests."], "caution": "The crystal's structure or ground state is in some doubt; see the notes after the results.", "structure": {"cell": {"a": 5.845, "c": 28.657}, "sites": [["K", "6c", 0, 0, 0.1323], ["K", "6c", 0, 0, 0.2733], ["Sc", "6c", 0, 0, 0.4022], ["I", "3a", 0, 0, 0], ["I", "3b", 0, 0, 0.5], ["O", "18h", 0.1455, 0.8545, 0.4592], ["O", "18h", 0.1522, 0.8478, 0.0374]], "relaxed_in": "r²SCAN", "starting_structure": "a calculated one from the Alexandria database"}, "values": {"mean_charges_e": {"K": 0.87, "Sc": 2.1, "I": 3.67, "O": -1.25}, "charges_of_unlike_sites_e": {"I1": 3.76, "I2": 3.59}, "mean_basin_volumes_Å3": {"K": 17.9, "Sc": 8.7, "I": 8.2, "O": 14.8}}, "ground_state": {"method": "r²SCAN", "program": "our DFT code", "energy_above_hull_meV_per_atom": 30, "magnetic_order": "none"}, "notes_on_the_results": {"notes": ["The remaining notes are on the crystal's structure and ground state.", "The crystal lies 30 meV per atom above another structure of this formula, one from our own calculations in space group Fm-3m."]}, "run_times": {"this_property": ["Our DFT code, r²SCAN single point with Bader charges (20 atoms, 196 k-points): 39 s on 4 vCPUs (Intel Xeon)."]}}